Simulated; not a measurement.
{"formula": "RbHgZnF6", "space_group": "C2/m", "property": "electric field gradients and quadrupole couplings", "method": {"name": "r²SCAN", "program": "dft", "known_error": "These runs use the DFT code's usual PAW data, as the ground state did."}, "notes": ["The gradients are for atoms at rest. Vzz is the tensor's principal value of largest size. A coupling is the size of eQVzz/h, for the isotope's tabulated quadrupole moment Q (Stone, IAEA, INDC(NDS)-0833, 2021). A site's number counts its element's sites in the structure's order.", "Spin–orbit coupling is left out, which can move the gradients at and beside Hg. In our tests it moved some heavy elements' by next to nothing, and Bi's in Bi₂Se₃ by over half.", "We haven't compared a gradient at Hg with measurement, so the known error doesn't cover it.", "The gradients are those of the magnetic state, whose order, uneven filling of the orbitals or slight distortion can give a site a gradient or an asymmetry that the structure's symmetry forbids. Where it makes a site's atoms differ, the largest is given. An NQR line leaves out the hyperfine field of that order, which would split it.", "The remaining notes are on the crystal's structure and ground state.", "Without a U, r²SCAN can turn an insulating oxide or halide with moments into a metal.", "r²SCAN can give a metal moments that are too large, or that the real one lacks, and can choose the wrong order."], "caution": "Some of these results are doubtful; see the notes after them.", "structure": {"cell": {"a": 12.826, "b": 7.842, "c": 7.512, "beta": 125.01}, "sites": [["Rb", "4i", 0.3311, 0, 0.5429], ["Hg", "4e", 0.25, 0.25, 0], ["Zn", "2a", 0, 0, 0], ["Zn", "2c", 0, 0, 0.5], ["F", "4i", 0.0372, 0, 0.2852], ["F", "4i", 0.3521, 0, 0.1299], ["F", "8j", 0.1321, 0.1781, 0.6519], ["F", "8j", 0.1327, 0.1805, 0.1086]], "relaxed_in": "r²SCAN", "starting_structure": "a calculated one from the Alexandria database"}, "values": {"sites": {"Rb": {"Vzz_1e21_V_per_m2": 0.69, "asymmetry": 0.97, "isotope": "87Rb", "quadrupole_coupling_size_MHz": 2.24, "highest_NQR_line_MHz": 1.28}, "Hg": {"Vzz_1e21_V_per_m2": -8.64, "asymmetry": 0.93, "Vzz_axis": "at 47° to its shortest bond (to F)", "isotope": "201Hg", "quadrupole_coupling_size_MHz": 80.8, "highest_NQR_line_MHz": 45.9}, "Zn1": {"Vzz_1e21_V_per_m2": -1.23, "asymmetry": 0.86, "isotope": "67Zn", "quadrupole_coupling_size_MHz": 3.62, "highest_NQR_line_MHz": 0.98}, "Zn2": {"Vzz_1e21_V_per_m2": 0.6, "asymmetry": 0.99, "isotope": "67Zn", "quadrupole_coupling_size_MHz": 1.77, "highest_NQR_line_MHz": 0.47}, "F1": {"Vzz_1e21_V_per_m2": 14.3, "asymmetry": 0.14}, "F2": {"Vzz_1e21_V_per_m2": 13.7, "asymmetry": 0.4}, "F3": {"Vzz_1e21_V_per_m2": 13.4, "asymmetry": 0.34}, "F4": {"Vzz_1e21_V_per_m2": 15.0, "asymmetry": 0.29}}}, "ground_state": {"method": "r²SCAN", "program": "dft", "energy_above_hull_meV_per_atom": 44, "magnetic_order": "antiferromagnetic", "kind_of_order_is_decided_in_this_method": false}, "notes_on_the_results": {"notes": ["At Rb, Zn1, Zn2, F1, F2, F3 and F4, a coarser mesh of k-points may change the gradient by up to a quarter, or by 0.04 × 10²¹ V/m² where it is small.", "Where the asymmetry is near 1, Vzz's sign and axis say little.", "The remaining notes are on the crystal's structure and ground state.", "The crystal's relaxation began in space group Imma with 18 atoms in the primitive cell, and didn't keep that symmetry.", "The magnetic order is undecided, since the lowest states are too close to rank with confidence.", "The ground state's Fermi level lies about 0.3 eV below a gap of about 3.2 eV, with 4 holes between them for every 36 atoms."]}, "run_times": {"this_property": ["r²SCAN single point with electric field gradients (36 atoms, 192 k-points, spin-polarised): 25 s on 16 vCPUs (Intel Xeon).", "r²SCAN single point with electric field gradients on a coarser k-mesh as a check (36 atoms, 96 k-points, spin-polarised): 28 s on 16 vCPUs (Intel Xeon).", "Together these used 14 vCPU-minutes."]}}